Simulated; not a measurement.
{"formula": "K2HoBiS4", "space_group": "P2/m", "property": "relaxed structure and formation energy", "method": {"name": "r²SCAN+rVV10", "program": "Our DFT code, and our DFT code for spin–orbit coupling"}, "notes": ["A learned potential took the relaxation's first steps, and DFT finished it. No distortion of lower symmetry was looked for, except any that an order of spins or orbitals brings, so the crystal may be unstable against one.", "The values with spin–orbit coupling rest on a further run, with no atom moved. All the others leave it out. In our tests on four compounds of Pb, formation energies lay 0.12 eV per atom below measured enthalpies on average without the coupling, and 0.03 below with it.", "The hull is built from a list of measured and predicted phases of these elements, in the same method. Most of those were relaxed by a learned potential and then loosely by DFT, which in a few left the potential's cell as it was.", "A label such as K1 counts that element's sites, in the structure's order.", "Our list of phases has no other structure of this formula, so none was compared.", "Ho is calculated as trivalent, with its 4f electrons held in the core, so their moment and levels are left out. Its PAW file is pslibrary's, regenerated with an added f projector that was set by agreement with VASP.", "Without spin–orbit coupling, the gap in r²SCAN+rVV10 of a compound of Pb, Bi or Po can be far wider than the real one, as it is in PbTe and Bi₂Te₃.", "With spin–orbit coupling a gap in r²SCAN+rVV10 is usually too narrow, so it needn't be nearer the real one than the gap without."], "structure": {"cell": {"a": 7.059, "b": 4.045, "c": 7.634, "beta": 107.66}, "sites": [["K", "1a", 0, 0, 0], ["K", "1e", 0.5, 0.5, 0], ["Ho", "1f", 0, 0.5, 0.5], ["Bi", "1g", 0.5, 0, 0.5], ["S", "2m", 0.2271, 0, 0.7051], ["S", "2n", 0.2543, 0.5, 0.2897]], "relaxed_in": "r²SCAN+rVV10", "before_relaxation": {"source": "a calculated one from the Alexandria database", "space_group": "P2/m", "cell": {"a": 7.129, "b": 4.091, "c": 7.743, "beta": 107.64}, "sites": [["K", "1a", 0, 0, 0], ["K", "1e", 0.5, 0.5, 0], ["Ho", "1f", 0, 0.5, 0.5], ["Bi", "1g", 0.5, 0, 0.5], ["S", "2m", 0.226, 0, 0.7025], ["S", "2n", 0.2548, 0.5, 0.2924]]}}, "values": {"formation_energy_eV_per_atom": -1.579, "energy_above_hull_meV_per_atom": 0, "band_gap_eV": 2.48, "gap_is_direct": false, "least_direct_gap_eV": 2.62, "density_g_per_cm3": 4.64, "volume_Å3_per_atom": 25.96, "magnetic_order_without_4f_moments": "none", "formation_energy_with_spin_orbit_eV_per_atom": -1.532, "band_gap_with_spin_orbit_eV": 1.94, "least_direct_gap_with_spin_orbit_eV": 2.03, "dimensions_of_bonding": 3, "is_polar": false, "nearest_neighbours_Å": {"Ho–S": 2.75, "Bi–S": 2.83, "K–S": 3.13}, "neighbours": {"K1": "6 S at 3.13 Å [KS₆ octahedron, angles 79 to 101°]", "K2": "6 S at 3.20 Å [KS₆ octahedron, angles 78 to 102°]", "Ho": "6 S at 2.75 Å [HoS₆ octahedron, angles 86 to 94°]", "Bi": "6 S at 2.83 Å [BiS₆ octahedron, angles 85 to 95°]", "S1": "2 Ho at 2.75 Å, 1 Bi at 2.83 Å and 3 K (1 at 3.13 and 2 at 3.20 Å)", "S2": "1 Ho at 2.75 Å, 2 Bi at 2.83 Å and 3 K (2 at 3.13 and 1 at 3.20 Å)"}, "lowest_mixture_of_other_formulas": [{"formula": "KBiS2", "space_group": "R-3m", "share_of_atoms": 0.5, "formation_energy_eV_per_atom": -0.952, "structure_is_from": "the Materials Project"}, {"formula": "KHoS2", "space_group": "R-3m", "share_of_atoms": 0.5, "formation_energy_eV_per_atom": -2.203, "structure_is_from": "the Materials Project"}], "energy_above_that_mixture_meV_per_atom": -1}, "notes_on_the_results": {"notes": ["Through its 6 S, Ho shares edges with 2 Ho and 4 Bi. Through its 6 S, Bi shares edges with 4 Ho and 2 Bi. That count leaves out K.", "The formation energy is relative to bcc K, hcp Ho (with weak ferromagnetic 5d moments in r²SCAN+rVV10; another order or stacking of that metal may lie slightly lower), rhombohedral Bi and orthorhombic S₈.", "Formation energies here have false steps from one lanthanide to the next. The energy above the hull mostly cancels these steps. These calculations overstate the lanthanides' contraction. In our r²SCAN tests against measured cells, insulators' volumes were typically 2% too large with Pr or Nd and 1 to 2% too small with Dy to Tm, against 0.5% too large with Y, La or Lu.", "No moments survive from a start with parallel spins.", "The band gap is indirect, from the zone-boundary point k = (0.5, 0, 0) to the zone-boundary point k = (0, 0, 0.5). The least direct gap lies at the zone-boundary point k = (0.5, 0, 0). Here k is in the reciprocal axes of the conventional cell.", "The earlier builds can't add it with PAW files that hold 4f electrons in the core. The two runs' gaps are 1.94 eV with the coupling and 2.48 eV without it, and the gap that is given adds that change to the ground state's own."], "on_the_method": {"known_error": "On compounds with a large volume per atom in our tests, it missed measured formation enthalpies by 0.06 eV per atom and volumes by 1.7% on average. Its competing phases and elements may have used any of our builds. Put on one zero, their energies agreed within 0.13 meV per atom in nine of ten, but about one magnetic run in fifty ended in another state."}}, "run_times": {"relaxation_and_ground_state": ["The learned potential PET-OMat, first guess at the structure, which DFT may not use (8 atoms): 6 s on 4 vCPUs (AMD EPYC).", "Our DFT code, r²SCAN+rVV10 single point, 2 runs (8 atoms): 7 s (48 k-points, spin-polarised) and 19 s (200 k-points) on 4 vCPUs.", "Our DFT code, r²SCAN+rVV10 relaxation (8 atoms, 48 k-points, 5 steps): 10 s on 4 vCPUs (Intel Xeon).", "Our DFT code, r²SCAN+rVV10 single point with band energies (8 atoms, 48 k-points, bands at 112 k-points): 6 s on 16 vCPUs (Intel Xeon).", "Our DFT code, r²SCAN+rVV10 single point with band energies (8 atoms, 48 k-points, bands at 49 k-points): 13 s on 4 vCPUs (Intel Xeon).", "Our DFT code, r²SCAN+rVV10 single point with band energies (8 atoms, 32 k-points, bands at 12 k-points): 25 s on 4 vCPUs (Intel Xeon).", "Our DFT code, r²SCAN+rVV10+SOC single point with band energies (8 atoms, 32 k-points, bands at 12 k-points, with a search for the band edges over many further k-points): 49 s on 4 vCPUs (Intel Xeon).", "Together these used 10 vCPU-minutes."]}}